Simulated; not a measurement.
{"formula": "Ni3S2", "space_group": "R32", "property": "relaxed structure and ground state", "method": {"name": "BLYP", "program": "dft", "in_general": "The crystal is relaxed with density functional theory in a plane-wave PAW code, using BLYP, a GGA functional, with spin. DFT starts from a learned potential's guess (PET-MAD or PET-OMat) where that lies near the starting structure, and from the starting structure too where the guess goes far. A few collinear magnetic orders are tried wherever a moment survives, and the relaxation keeps the starting symmetry unless such an order lowers it. All this is at 0 K, for perfectly ordered crystals, without zero-point energy, spin–orbit coupling, a Hubbard U or long-range dispersion forces."}, "values": {"volume_Å3_per_atom": 14.45, "density_g_per_cm3": 5.52, "formation_energy_eV_per_atom": -0.318, "band_gap_eV": 0.0, "magnetic_order": "none"}, "structure": {"cell": {"a": 5.851, "c": 7.309}, "sites": [["Ni", "9d", 0.743, 0, 0], ["S", "6c", 0, 0, 0.2418]], "relaxed_in": "BLYP", "starting_structure": "a measured one from the Crystallography Open Database", "before_relaxation": {"space_group": "R32", "cell": {"a": 5.746, "c": 7.135}, "sites": [["Ni", "9d", 0.747, 0, 0], ["S", "6c", 0, 0, 0.245]]}}, "measured": ["Measured at an unlisted temperature: a = 5.746 Å and c = 7.135 Å (Fleet, American Mineralogist 62, 341, 1977; COD 9000564). The relaxed volume is 6.2% larger. In the measured cell, the relaxed fractional coordinates put every atom within 0.03 Å of its measured place."], "notes_on_the_results": {"notes": ["Relaxed Ni₃S₂: space group R32, 5 atoms in the primitive cell, 14.45 Å³ per atom, 5.52 g/cm³", "Neighbours: Ni has 4 S (2 at 2.31 and 2 at 2.32 Å) and 4 Ni (2 at 2.56 and 2 at 2.60 Å). S has 6 Ni (3 at 2.31 and 3 at 2.32 Å).", "Formation energy: −0.318 eV per atom, from ferromagnetic fcc Ni (space group Fm-3m) and orthorhombic S₈ (space group Fddd).", "Magnetism: no moments. No lower state came from starting with parallel spins.", "Band gap (BLYP): none, so it is a metal. The density of states at the Fermi level, averaged over about 0.1 eV, is 0.48 per eV per atom."]}, "run_times": {"this_calculation": ["The learned potential PET-OMat, first guess at the structure, which DFT may not use (5 atoms): 16 s on 4 vCPUs (Intel Xeon).", "BLYP single point, 5 runs (5 atoms): from 5 s (500 k-points, light settings) to 21 s (500 k-points, spin-polarised, light settings) on 4 vCPUs (Intel Xeon), summing to 58 s.", "BLYP relaxation (5 atoms, 9×9×9 k-mesh, 6 steps): 45 s on 4 vCPUs (Intel Xeon).", "BLYP single point with band energies (5 atoms, 686 k-points, bands at 301 k-points): 21 s on 4 vCPUs (Intel Xeon).", "Together these used 9.3 vCPU-minutes."]}}